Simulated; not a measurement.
{"formula": "K2ZnSi2O6", "space_group": "C222_1", "property": "Bader charges", "method": {"name": "r²SCAN, with Bader's analysis of the density", "program": "our DFT code", "known_error": "In our tests on over 100 crystals, our DFT code's and VASP's mean charges of an element differed by 0.01 e in the median, and by about 0.3 e at most, in perchlorates, where our DFT code's match a calculation with all the electrons."}, "notes": ["Sites are numbered by element in the order of the structure's list, and are given only where an element's atoms differ by 0.05 e or more.", "A Bader charge is not an oxidation state: in a salt it's usually smaller, and in an alloy it also counts how the atoms share the space.", "Our own script averages the atoms' charges, and gives any maximum of the density on a bond between two like atoms of a non-metal or metalloid to those atoms.", "The remaining notes are on the crystal's structure and ground state.", "The gap in r²SCAN is typically 20 to 30% too narrow, by our tests."], "structure": {"cell": {"a": 6.297, "b": 9.543, "c": 10.438}, "sites": [["K", "8c", 0.1089, 0.1736, 0.4248], ["Zn", "4b", 0, 0.8057, 0.25], ["Si", "8c", 0.1528, 0.4835, 0.637], ["O", "4a", 0.4844, 0, 0], ["O", "4b", 0, 0.451, 0.25], ["O", "8c", 0.1385, 0.0794, 0.8765], ["O", "8c", 0.2006, 0.3208, 0.6644]], "relaxed_in": "r²SCAN", "starting_structure": "a measured one from the Crystallography Open Database"}, "values": {"mean_charges_e": {"K": 0.87, "Zn": 1.33, "Si": 3.31, "O": -1.62}, "charges_of_unlike_sites_e": {"O1": -1.7, "O2": -1.7, "O3": -1.57, "O4": -1.58}, "mean_basin_volumes_Å3": {"K": 19.7, "Zn": 10.9, "Si": 2.8, "O": 16.8}}, "ground_state": {"method": "r²SCAN", "program": "our DFT code", "energy_above_hull_meV_per_atom": 0, "magnetic_order": "none"}, "run_times": {"this_property": ["Our DFT code, r²SCAN single point with Bader charges (22 atoms, 144 k-points): 21 s on 16 vCPUs (AMD EPYC)."]}}